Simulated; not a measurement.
{"series": "added X (4.0 per nm², or 1/4 for each (1×1) cell of the unreconstructed face), on bare diamond(100), with symmetric dimers (2×1)", "what_changes": "the halogen X", "about": "These values are gathered from the members' own records, and the series may have further members that aren't given here. A pair of members is compared in the methods that have both. The methods disagree on it if two put it in opposite orders, each by more than any stated margin, and it's otherwise too close to tell if one is within that margin. Signs are counted likewise. A percentage is null where the mean size is within the margin. Agreement between methods doesn't show that they're right.", "quantities": [{"quantity": "the mean energy of 1/2 X₂(g) → X(surface), in eV", "methods_and_checks": ["r²SCAN+rVV10, on the lowest structures that a search on learned potentials and DFT's relaxations found. A mean or a change counts from the starting surface. RPBE, rev-vdW-DF2 and HSE06 are single points on the r²SCAN+rVV10 structures and lattice, and of those only rev-vdW-DF2 has dispersion. The cell keeps the untreated lattice, so a modified layer can be strained. Energies have no zero-point, thermal or spin–orbit terms, and none is a barrier. Against measurements, r²SCAN+rVV10 overbound atoms on metals by a mean 12% of their bonds (28% for halogens), where RPBE erred by 5%, and its shifts of levels were off by 38%. Both missed our marks. No binding energy was checked on a semiconductor."], "members": [{"member": "F", "note": "The added atoms lie on the surface, and break none of its back bonds.", "r²SCAN+rVV10": -3.97, "RPBE": -3.49, "rev-vdW-DF2": -3.77, "HSE06": -3.92}, {"member": "Cl", "note": "The added atoms lie on the surface, and break none of its back bonds.", "r²SCAN+rVV10": -2.28, "RPBE": -1.69, "rev-vdW-DF2": -2.13, "HSE06": -2.05}], "agreement": {"margin": 0.03, "all methods": {"on_each_member's_sign": {"agree": 2, "disagree": 0}, "on_each_pair's_order": {"agree": 1, "disagree": 0}}, "RPBE against r²SCAN+rVV10": {"on_each_member's_sign": {"agree": 2, "disagree": 0}, "on_each_pair's_order": {"agree": 1, "disagree": 0}, "mean_difference": 0.535, "mean_absolute_difference_as_percent_of_the_mean_size": 17.1, "mean_absolute_difference_in_changes_between_members_as_percent_of_their_mean_size": 6.5}, "rev-vdW-DF2 against r²SCAN+rVV10": {"on_each_member's_sign": {"agree": 2, "disagree": 0}, "on_each_pair's_order": {"agree": 1, "disagree": 0}, "mean_difference": 0.175, "mean_absolute_difference_as_percent_of_the_mean_size": 5.6, "mean_absolute_difference_in_changes_between_members_as_percent_of_their_mean_size": 3.0}, "HSE06 against r²SCAN+rVV10": {"on_each_member's_sign": {"agree": 2, "disagree": 0}, "on_each_pair's_order": {"agree": 1, "disagree": 0}, "mean_difference": 0.14, "mean_absolute_difference_as_percent_of_the_mean_size": 4.5, "mean_absolute_difference_in_changes_between_members_as_percent_of_their_mean_size": 10.7}}}, {"quantity": "the rise of the vacuum level over the slab's inside, in eV", "methods_and_checks": ["r²SCAN+rVV10, on the lowest structures that a search on learned potentials and DFT's relaxations found. A mean or a change counts from the starting surface. RPBE, rev-vdW-DF2 and HSE06 are single points on the r²SCAN+rVV10 structures and lattice, and of those only rev-vdW-DF2 has dispersion. The cell keeps the untreated lattice, so a modified layer can be strained. Energies have no zero-point, thermal or spin–orbit terms, and none is a barrier. Against measurements, r²SCAN+rVV10 overbound atoms on metals by a mean 12% of their bonds (28% for halogens), where RPBE erred by 5%, and its shifts of levels were off by 38%. Both missed our marks. No binding energy was checked on a semiconductor."], "members": [{"member": "F", "r²SCAN+rVV10": 0.54, "RPBE": 0.48, "rev-vdW-DF2": 0.47, "HSE06": 0.58}, {"member": "Cl", "r²SCAN+rVV10": 0.14, "RPBE": 0.08, "rev-vdW-DF2": 0.01, "HSE06": 0.14}], "agreement": {"margin": 0.03, "all methods": {"on_each_member's_sign": {"agree": 1, "disagree": 0, "too_close_to_tell": 1}, "on_each_pair's_order": {"agree": 1, "disagree": 0}}, "RPBE against r²SCAN+rVV10": {"on_each_member's_sign": {"agree": 2, "disagree": 0}, "on_each_pair's_order": {"agree": 1, "disagree": 0}, "mean_difference": -0.06, "mean_absolute_difference_as_percent_of_the_mean_size": 17.6, "mean_absolute_difference_in_changes_between_members_as_percent_of_their_mean_size": 0.0}, "rev-vdW-DF2 against r²SCAN+rVV10": {"on_each_member's_sign": {"agree": 1, "disagree": 0, "too_close_to_tell": 1}, "on_each_pair's_order": {"agree": 1, "disagree": 0}, "mean_difference": -0.1, "mean_absolute_difference_as_percent_of_the_mean_size": 29.4, "mean_absolute_difference_in_changes_between_members_as_percent_of_their_mean_size": 15.0}, "HSE06 against r²SCAN+rVV10": {"on_each_member's_sign": {"agree": 2, "disagree": 0}, "on_each_pair's_order": {"agree": 1, "disagree": 0}, "mean_difference": 0.02, "mean_absolute_difference_as_percent_of_the_mean_size": 5.9, "mean_absolute_difference_in_changes_between_members_as_percent_of_their_mean_size": 10.0}}}, {"quantity": "the energy to take off CX(g), in eV", "methods_and_checks": ["r²SCAN+rVV10. Each value is one local removal from the lowest structure that a search found, with ligands from within 5 Å. What stays behind was only relaxed, so a value is an upper bound, and can jump by several eV between members with the atom that was within reach and how well its hole heals. All the methods share those structures, so their agreement doesn't make such a jump a trend in etching. None has been checked against a measurement. RPBE, rev-vdW-DF2 and HSE06 are single points on the r²SCAN+rVV10 structures and lattice, and of those only rev-vdW-DF2 has dispersion. The cell keeps the untreated lattice, so a modified layer can be strained. Energies have no zero-point, thermal or spin–orbit terms, and none is a barrier."], "members": [{"member": "F", "note": "Bonds cut: 3 C–C. It had 1 of its 1 ligand already. Its own record lists a doubt.", "r²SCAN+rVV10": 8.27, "RPBE": 7.68, "rev-vdW-DF2": 8.53, "HSE06": 8.57}, {"member": "Cl", "note": "Bonds cut: 3 C–C. It had 1 of its 1 ligand already. Its own record lists a doubt.", "r²SCAN+rVV10": 8.4, "RPBE": 7.52, "rev-vdW-DF2": 8.69, "HSE06": 8.58}], "agreement": {"margin": 0.03, "all methods": {"on_each_member's_sign": {"agree": 2, "disagree": 0}, "on_each_pair's_order": {"agree": 0, "disagree": 1}}, "RPBE against r²SCAN+rVV10": {"on_each_member's_sign": {"agree": 2, "disagree": 0}, "on_each_pair's_order": {"agree": 0, "disagree": 1}, "mean_difference": -0.735, "mean_absolute_difference_as_percent_of_the_mean_size": 8.8, "mean_absolute_difference_in_changes_between_members_as_percent_of_their_mean_size": 223.1}, "rev-vdW-DF2 against r²SCAN+rVV10": {"on_each_member's_sign": {"agree": 2, "disagree": 0}, "on_each_pair's_order": {"agree": 1, "disagree": 0}, "mean_difference": 0.275, "mean_absolute_difference_as_percent_of_the_mean_size": 3.3, "mean_absolute_difference_in_changes_between_members_as_percent_of_their_mean_size": 23.1}, "HSE06 against r²SCAN+rVV10": {"on_each_member's_sign": {"agree": 2, "disagree": 0}, "on_each_pair's_order": {"agree": 0, "disagree": 0, "too_close_to_tell": 1}, "mean_difference": 0.24, "mean_absolute_difference_as_percent_of_the_mean_size": 2.9, "mean_absolute_difference_in_changes_between_members_as_percent_of_their_mean_size": 92.3}}}, {"quantity": "the energy to take off CX₂(g), in eV", "methods_and_checks": ["r²SCAN+rVV10. Each value is one local removal from the lowest structure that a search found, with ligands from within 5 Å. What stays behind was only relaxed, so a value is an upper bound, and can jump by several eV between members with the atom that was within reach and how well its hole heals. All the methods share those structures, so their agreement doesn't make such a jump a trend in etching. None has been checked against a measurement. RPBE, rev-vdW-DF2 and HSE06 are single points on the r²SCAN+rVV10 structures and lattice, and of those only rev-vdW-DF2 has dispersion. The cell keeps the untreated lattice, so a modified layer can be strained. Energies have no zero-point, thermal or spin–orbit terms, and none is a barrier."], "members": [{"member": "F", "note": "Bonds cut: 3 C–C and 1 C–F. It had 1 of its 2 ligands, and took 1 from other atoms. Its own record lists a doubt.", "r²SCAN+rVV10": 8.18, "RPBE": 7.35, "rev-vdW-DF2": 8.34, "HSE06": 8.44}, {"member": "Cl", "note": "Bonds cut: 3 C–C and 2 C–Cl. It had none of its 2 ligands, and took 2 from other atoms.", "r²SCAN+rVV10": 9.12, "RPBE": 7.56, "rev-vdW-DF2": 9.05, "HSE06": 9.04}], "agreement": {"margin": 0.03, "all methods": {"on_each_member's_sign": {"agree": 2, "disagree": 0}, "on_each_pair's_order": {"agree": 1, "disagree": 0}}, "RPBE against r²SCAN+rVV10": {"on_each_member's_sign": {"agree": 2, "disagree": 0}, "on_each_pair's_order": {"agree": 1, "disagree": 0}, "mean_difference": -1.19, "mean_absolute_difference_as_percent_of_the_mean_size": 13.8, "mean_absolute_difference_in_changes_between_members_as_percent_of_their_mean_size": 77.7}, "rev-vdW-DF2 against r²SCAN+rVV10": {"on_each_member's_sign": {"agree": 2, "disagree": 0}, "on_each_pair's_order": {"agree": 1, "disagree": 0}, "mean_difference": 0.045, "mean_absolute_difference_as_percent_of_the_mean_size": 1.3, "mean_absolute_difference_in_changes_between_members_as_percent_of_their_mean_size": 24.5}, "HSE06 against r²SCAN+rVV10": {"on_each_member's_sign": {"agree": 2, "disagree": 0}, "on_each_pair's_order": {"agree": 1, "disagree": 0}, "mean_difference": 0.09, "mean_absolute_difference_as_percent_of_the_mean_size": 2.0, "mean_absolute_difference_in_changes_between_members_as_percent_of_their_mean_size": 36.2}}}]}